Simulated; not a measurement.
{"formula": "Mg2NiRh5B2", "space_group": "P4/mbm", "property": "magnetic ground state among collinear orders", "method": {"name": "r²SCAN", "program": "dft", "known_error": "On metals of V to Ni other than oxides and halides in our tests, it told rightly whether a magnet has a net moment or is an antiferromagnet in 82 of 96, made strong magnets' net moments 14% too large on average, and gave moments to 13 of 22 that have no magnetic order. Its competing phases and elements may have used one too. Put on one zero, their energies agreed within 0.13 meV per atom in nine of ten, but about one magnetic run in fifty ended in another state."}, "notes": ["The moments are spins alone, and a site's is that within a sphere whose radius is about 0.4 of its atom's shortest bond.", "A label such as Rh1 counts that element's sites, in the structure's order.", "Moments that are too large can reverse the polarisation's sign, as they do in iron.", "In our tests r²SCAN made most magnetic metals' net moments too large, a few by over half. A weak moment can be several times too large, and even a large one may not be real."], "caution": "Some of these results are doubtful; see the notes after them.", "structure": {"cell": {"a": 9.284, "c": 2.889}, "sites": [["Mg", "4g", 0.1763, 0.6763, 0], ["Ni", "2a", 0, 0, 0], ["Rh", "2c", 0, 0.5, 0.5], ["Rh", "8j", 0.0708, 0.2142, 0.5], ["B", "4g", 0.3728, 0.8728, 0]], "relaxed_in": "r²SCAN", "starting_structure": "a calculated one from the Materials Cloud three-dimensional crystals database, as copied in the data set Massive Atomic Diversity"}, "values": {"magnetic_order": "ferromagnetic", "kind_of_order_is_decided_in_this_method": true, "net_moment_μB_per_formula_unit": 1.49, "magnetisation_T": 0.14, "site_moments_μB": {"Ni": 1.01, "Rh1": 0.04, "Rh2": 0.14}, "spin_polarisation_at_fermi_level_percent": -9, "list_of_orders": [{"order": "parallel spins", "energy_meV_per_magnetic_atom": 0}, {"order": "spins opposed in none of the Ni–Ni pairs at 2.89 Å and half at 6.56 Å", "energy_meV_per_magnetic_atom": 7.4}, {"order": "spins opposed in none of the Ni–Ni pairs at 2.89 Å and all at 6.56 Å", "energy_meV_per_magnetic_atom": 27}, {"order": "spins opposed in all of the Ni–Ni pairs at 2.89 Å and none at 6.56 Å", "energy_meV_per_magnetic_atom": 61}]}, "ground_state": {"method": "r²SCAN", "program": "dft", "energy_above_hull_meV_per_atom": 0}, "notes_on_the_results": {"notes": ["By their coarse meshes of k-points, the list's energies can be several meV off.", "The polarisation is averaged over about 0.1 eV, and is negative since it favours the minority spin.", "This is the lowest state found from eight collinear starts. The list's distances and energies, per Ni, are from rougher runs with fewer k-points, on the structure relaxed from parallel spins. With the two compared states relaxed and with the full k-points, the best other state lies 14.1 meV per Ni higher. The list leaves out further states, from +67 up."]}}